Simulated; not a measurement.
{"formula": "Hf3TiPd12", "space_group": "P4/mmm", "property": "relaxed structure and formation energy", "method": {"name": "r²SCAN", "program": "dft", "known_error": "On alloys and other crystals with few anions or none in our tests, it missed measured formation enthalpies by 0.05 eV per atom and volumes by 1.5% on average. Its competing phases and elements may have used any of our builds. Put on one zero, their energies agreed within 0.13 meV per atom in nine of ten, but about one magnetic run in fifty ended in another state."}, "notes": ["A learned potential took the relaxation's first steps, and DFT finished it. No distortion of lower symmetry was looked for, except any that an order of spins or orbitals brings, so the crystal may be unstable against one.", "The values with spin–orbit coupling rest on a further run, with no atom moved and the spins started along c. All the others leave it out.", "The hull is built from a list of measured and predicted phases of these elements, in the same method. Most of those were relaxed by a learned potential and then loosely by DFT, which in a few left the potential's cell as it was.", "In our tests the cohesive energies of 22 transition metals missed by 0.4 eV per atom on average, and a compound carries its elements' errors in proportion.", "The states at the Fermi level are averaged over about 0.1 eV.", "A label such as Hf1 counts that element's sites, in the structure's order.", "The formation energy is relative to hcp Hf, ω-Ti (lower in r²SCAN than its usual form) and fcc Pd (ferromagnetic in r²SCAN, unlike the real metal; the moments lower that metal by about 10 meV per Pd atom).", "Our list of phases has no other structure of this formula, so none was compared.", "r²SCAN can give a metal moments that are too large, or that the real one lacks, and can choose the wrong order."], "caution": "Some of these results are doubtful; see the notes after them.", "values": {"formation_energy_eV_per_atom": -0.813, "energy_above_hull_meV_per_atom": 12, "cohesive_energy_eV_per_atom": 5.37, "band_gap_eV": 0.0, "states_at_fermi_level_per_eV_per_atom": 0.15, "unenhanced_sommerfeld_coefficient_mJ_per_K2_per_mol_of_atoms": 0.35, "density_g_per_cm3": 12.43, "volume_Å3_per_atom": 15.53, "magnetic_order": "antiferromagnetic", "kind_of_order_is_decided_in_this_method": false, "net_moment_μB_per_formula_unit": 0.0, "formation_energy_with_spin_orbit_eV_per_atom": -0.813, "band_gap_with_spin_orbit_eV": 0.0, "states_at_fermi_level_with_spin_orbit_per_eV_per_atom": 0.15, "dimensions_of_bonding": 3, "is_polar": false, "nearest_neighbours_Å": {"Pd–Pd": 2.77, "Ti–Pd": 2.77, "Hf–Pd": 2.79}, "neighbours": {"Hf1 and Hf2": "12 Pd at 2.79 to 2.83 Å [cuboctahedron]", "Ti": "12 Pd (8 at 2.77 and 4 at 2.80 Å) [cuboctahedron]", "Pd1, Pd3 and Pd4": "4 Hf at 2.80 to 2.83 Å and 8 Pd at 2.80 to 2.82 Å [cuboctahedron]", "Pd2": "8 Pd at 2.77 Å and 4 Ti at 2.80 Å [cuboctahedron]", "Pd5": "2 Ti at 2.77 Å, 8 Pd (2 at 2.77, 4 at 2.80 and 2 at 2.82 Å) and 2 Hf at 2.79 Å [cuboctahedron]"}, "shortest_distances_of_other_pairs_Å": {"Hf–Ti": 3.9, "Hf–Hf": 3.96, "Ti–Ti": 3.96}, "lowest_mixture_of_other_formulas": [{"formula": "HfPd3", "space_group": "P6_3/mmc", "share_of_atoms": 0.75, "formation_energy_eV_per_atom": -0.881, "structure_is_from": "the Materials Project"}, {"formula": "TiPd3", "space_group": "P6_3/mmc", "share_of_atoms": 0.25, "formation_energy_eV_per_atom": -0.658, "structure_is_from": "the Materials Project"}], "energy_above_that_mixture_meV_per_atom": 12}, "structure": {"cell": {"a": 3.96, "c": 15.841}, "sites": [["Hf", "1a", 0, 0, 0], ["Hf", "2g", 0, 0, 0.2537], ["Ti", "1b", 0, 0, 0.5], ["Pd", "1c", 0.5, 0.5, 0], ["Pd", "1d", 0.5, 0.5, 0.5], ["Pd", "2h", 0.5, 0.5, 0.2518], ["Pd", "4i", 0, 0.5, 0.1259], ["Pd", "4i", 0, 0.5, 0.3781]], "relaxed_in": "r²SCAN", "before_relaxation": {"source": "a calculated one from the Alexandria database", "space_group": "P4/mmm", "cell": {"a": 3.991, "c": 15.969}, "sites": [["Hf", "1a", 0, 0, 0], ["Hf", "2g", 0, 0, 0.2537], ["Ti", "1b", 0, 0, 0.5], ["Pd", "1c", 0.5, 0.5, 0], ["Pd", "1d", 0.5, 0.5, 0.5], ["Pd", "2h", 0.5, 0.5, 0.2517], ["Pd", "4i", 0, 0.5, 0.1259], ["Pd", "4i", 0, 0.5, 0.378]]}}, "notes_on_the_results": {"notes": ["The magnetic order is undecided, since the lowest states are too close to rank with confidence."]}, "run_times": {"relaxation_and_ground_state": ["The learned potential PET-MAD, first guess at the structure, which DFT may not use (16 atoms): 22 s on 4 vCPUs (AMD EPYC).", "r²SCAN single point, 2 runs (16 atoms): 20 s (32 k-points, spin-polarised) and 26 s (243 k-points, light settings) on 4 vCPUs (Intel Xeon).", "r²SCAN single point, 9 runs (spin-polarised): from 12 s (16 atoms, 196 k-points, light settings) to 98 s (16 atoms, 864 k-points) on 16 vCPUs, summing to 5.6 min.", "r²SCAN relaxation, 2 runs (spin-polarised, 4 steps): 12 s (16 atoms, 196 k-points) and 5.5 min (32 atoms, 432 k-points) on 16 vCPUs.", "r²SCAN single point, 2 runs (32 atoms, 128 k-points, spin-polarised, light settings): 95 s to 5.2 min each on 16 vCPUs.", "r²SCAN single point with band energies (32 atoms, 432 k-points, bands at 69 k-points, spin-polarised): 9.3 min on 16 vCPUs (Intel Xeon).", "r²SCAN single point with density of states (32 atoms, 36 k-points, 288-point k-mesh for the density of states, spin-polarised): 83 s on 16 vCPUs (Intel Xeon).", "r²SCAN+SOC single point with density of states (32 atoms, 36 k-points, 288-point k-mesh for the density of states): 3.4 min on 16 vCPUs (Intel Xeon).", "Together these used 8.7 vCPU-hours."]}}